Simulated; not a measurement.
{"formula": "Co2FeS4", "space_group": "Fd-3m", "property": "band gap and magnetic moments under pressure", "method": {"name": "r²SCAN, from cells of slightly less and more volume with the shape and atoms relaxed, at 0 K", "program": "dft", "known_error": "In our tests of r²SCAN on nine mostly stiff crystals without moments, the gap's dE/d ln V was on average 1.0 eV from the measured one and its dE/dP 7 meV per GPa, though a soft crystal's error per GPa can be many times that, and those tests say nothing of a magnet's slopes."}, "notes": ["The remaining notes are on the crystal's structure and ground state.", "r²SCAN's large moments can open a gap in a chalcogenide or pnictide of Fe, Co or Ni that is really a metal, as FeSe is, though a real gap may also be over twice as wide.", "r²SCAN can choose the wrong magnetic order, or give one to a crystal that really has none."], "caution": "Some of these results are doubtful; see the notes after them.", "structure": {"origin_choice": 2, "cell": {"a": 9.522}, "sites": [["Co", "16c", 0, 0, 0], ["Fe", "8b", 0.375, 0.375, 0.375], ["S", "32e", 0.2371, 0.2371, 0.2371]], "relaxed_in": "r²SCAN", "starting_structure": "a calculated one from the Open Quantum Materials Database"}, "values": {"gap_slope_with_pressure_meV_per_GPa": null, "gap_slope_with_log_volume_eV": null, "least_direct_gap_slope_with_log_volume_eV": null, "log_moment_slope_with_log_volume": null, "hydrostatic_bulk_modulus_GPa": null}, "ground_state": {"method": "r²SCAN", "program": "dft", "energy_above_hull_meV_per_atom": 21, "band_gap_eV": 0.11, "magnetic_order": "antiferromagnetic", "kind_of_order_is_decided_in_this_method": false}, "notes_on_the_results": {"notes": ["Under pressure the cell's shape doesn't follow smoothly, so the numbers that follow may be far off, and don't count as results. With 1% less and more volume (steps of 0.01 in ln V), and the shape and atoms relaxed, in the same magnetic order, the pressure changes by +1.14 and −1.10 GPa, which is a bulk modulus of 112 GPa. The r²SCAN gap changes by −16 meV when squeezed and by +16 meV when stretched, so dE/d ln V is 1.56 eV and dE/dP is −13.9 meV per GPa. The least direct gap changes by −22 meV when squeezed and by +22 meV when stretched, so its dE/d ln V is 2.20 eV and its dE/dP is −19.7 meV per GPa. The integral of the spin density's size, which is 0.51 μB per atom, changes by −0.61% when squeezed and by +0.57% when stretched, so d ln m/d ln V is 0.59.", "Its elastic constants didn't settle whether the structure is mechanically stable, and these results are for it with its symmetry kept.", "The remaining notes are on the crystal's structure and ground state.", "The magnetic order is undecided, since the states that were compared may fill their orbitals differently.", "A distortion to a lower symmetry strains the crystal by up to 0.5% and shifts atoms by up to 0.01 Å, which is averaged out in the structure that is given."]}, "run_times": {"this_property": ["r²SCAN relaxation in a fixed cell, 7 runs (14 atoms, 192 k-points, spin-polarised): from 15 s (1 step) to 2.1 min (4 steps) on 16 vCPUs (AMD EPYC), summing to 6.1 min.", "r²SCAN single point with band energies, 3 runs (14 atoms, 192 k-points, bands at 62 k-points, spin-polarised): 21 to 25 s each on 16 vCPUs (AMD EPYC), summing to 68 s.", "Together these used 1.9 vCPU-hours."]}}